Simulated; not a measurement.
{"formula": "Pt5IrSe12", "space_group": "C2/m", "property": "relaxed structure and formation energy", "method": {"name": "r²SCAN+rVV10", "program": "dft", "known_error": "On layered crystals in our tests, it missed measured formation enthalpies by 0.08 eV per atom and volumes by 1.9% on average. Its competing phases and elements may have used any of our builds. Put on one zero, their energies agreed within 0.13 meV per atom in nine of ten, but about one magnetic run in fifty ended in another state."}, "notes": ["A learned potential took the relaxation's first steps, and DFT finished it. No distortion of lower symmetry was looked for, except any that an order of spins or orbitals brings, so the crystal may be unstable against one.", "The values with spin–orbit coupling rest on a further run, with no atom moved. All the others leave it out.", "The hull is built from a list of measured and predicted phases of these elements, in the same method. Most of those were relaxed by a learned potential and then loosely by DFT, which in a few left the potential's cell as it was.", "In our tests the cohesive energies of 22 transition metals missed by 0.4 eV per atom on average, and a compound carries its elements' errors in proportion.", "The states at the Fermi level are averaged over about 0.1 eV.", "A label such as Pt1 counts that element's sites, in the structure's order.", "The formation energy is relative to fcc Pt, fcc Ir and trigonal Se.", "Our list of phases has no other structure of this formula, so none was compared."], "values": {"formation_energy_eV_per_atom": -0.423, "energy_above_hull_meV_per_atom": 14, "cohesive_energy_eV_per_atom": 4.35, "band_gap_eV": 0.0, "states_at_fermi_level_per_eV_per_atom": 0.22, "unenhanced_sommerfeld_coefficient_mJ_per_K2_per_mol_of_atoms": 0.51, "density_g_per_cm3": 9.17, "volume_Å3_per_atom": 21.29, "magnetic_order": "none", "formation_energy_with_spin_orbit_eV_per_atom": -0.418, "band_gap_with_spin_orbit_eV": 0.0, "states_at_fermi_level_with_spin_orbit_per_eV_per_atom": 0.23, "dimensions_of_bonding": 2, "is_polar": false, "nearest_neighbours_Å": {"Ir–Se": 2.49, "Pt–Se": 2.51}, "neighbours": {"Pt1, Pt2 and Pt3": "6 Se at 2.51 Å [PtSe₆ octahedron, angles 84 to 96°]", "Ir": "6 Se at 2.49 Å [IrSe₆ octahedron, angles 84 to 96°]", "Se1 and Se4": "1 Ir at 2.49 Å and 2 Pt at 2.51 Å", "Se2 and Se3": "3 Pt at 2.51 Å"}, "shortest_distances_of_other_pairs_Å": {"Pt–Pt": 3.72, "Pt–Ir": 3.72}, "lowest_mixture_of_other_formulas": [{"formula": "PtSe2", "space_group": "P-3m1", "share_of_atoms": 0.833, "formation_energy_eV_per_atom": -0.443, "structure_is_from": "the Materials Project"}, {"formula": "IrSe2", "space_group": "Pnma", "share_of_atoms": 0.167, "formation_energy_eV_per_atom": -0.414, "structure_is_from": "the Materials Project"}], "energy_above_that_mixture_meV_per_atom": 14}, "structure": {"cell": {"a": 6.439, "b": 11.151, "c": 10.886, "beta": 101.37}, "sites": [["Pt", "2a", 0, 0, 0], ["Pt", "4g", 0, 0.3333, 0], ["Pt", "4h", 0, 0.1667, 0.5], ["Ir", "2d", 0, 0.5, 0.5], ["Se", "4i", 0.2093, 0, 0.6209], ["Se", "4i", 0.3739, 0, 0.1219], ["Se", "8j", 0.126, 0.1667, 0.8779], ["Se", "8j", 0.2058, 0.3345, 0.6209]], "relaxed_in": "r²SCAN+rVV10", "before_relaxation": {"source": "a calculated one from the Alexandria database", "space_group": "C2/m", "cell": {"a": 6.533, "b": 11.327, "c": 11.131, "beta": 101.42}, "sites": [["Pt", "2a", 0, 0, 0], ["Pt", "4g", 0, 0.3333, 0], ["Pt", "4h", 0, 0.1667, 0.5], ["Ir", "2d", 0, 0.5, 0.5], ["Se", "4i", 0.2091, 0, 0.6175], ["Se", "4i", 0.3735, 0, 0.1189], ["Se", "8j", 0.1263, 0.1667, 0.8809], ["Se", "8j", 0.2047, 0.3348, 0.6175]]}}, "notes_on_the_results": {"notes": ["Through their 6 Se, Pt1 and Pt2 each share edges with 6 Pt. Through its 6 Se, Pt3 shares edges with 3 Pt and 3 Ir. Through its 6 Se, Ir shares edges with 6 Pt.", "The strongest bonds, judged by their lengths, form layers, and the shortest contact between those is Se–Se at 3.48 Å.", "No lower state came from starting with parallel spins."]}, "run_times": {"relaxation_and_ground_state": ["The learned potential PET-MAD, first guess at the structure, which DFT may not use (18 atoms): 11 s on 4 vCPUs (AMD EPYC).", "r²SCAN+rVV10 single point, 4 runs (18 atoms): from 10 s (24 k-points, spin-polarised) to 19 s (96 k-points, spin-polarised, light settings) on 16 vCPUs (AMD EPYC), summing to 59 s.", "r²SCAN+rVV10 relaxation, 2 runs (18 atoms): 28 s (147 k-points, 6 steps) and 42 s (320 k-points, 4 steps) on 16 vCPUs (AMD EPYC).", "r²SCAN+rVV10 single point with band energies (18 atoms, 135 k-points, bands at 180 k-points): 38 s on 16 vCPUs (AMD EPYC).", "r²SCAN+rVV10 single point with density of states (18 atoms, 63 k-points, 504-point k-mesh for the density of states): 27 s on 16 vCPUs (AMD EPYC).", "r²SCAN+rVV10+SOC single point with density of states (18 atoms, 63 k-points, 504-point k-mesh for the density of states): 96 s on 16 vCPUs (AMD EPYC).", "Together these used 78 vCPU-minutes."]}}